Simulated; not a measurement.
{"formula": "SrAg", "space_group": "Pnma", "property": "electric field gradients and quadrupole couplings", "method": {"name": "r²SCAN", "program": "dft", "known_error": "In our tests on 74 crystals, 83 quadrupole couplings of various elements lay typically 10% from the measured ones, and within 25% four times in five, though small ones can be far off."}, "notes": ["The gradients are for atoms at rest. Vzz is the tensor's principal value of largest size. A coupling is the size of eQVzz/h, for the isotope's tabulated quadrupole moment Q (Stone, IAEA, INDC(NDS)-0833, 2021). A site's number counts its element's sites in the structure's order."], "caution": "Some of these results are doubtful; see the notes after them.", "values": {"sites": {"Sr1": {"Vzz_1e21_V_per_m2": 1.2, "asymmetry": 0.98, "isotope": "87Sr", "quadrupole_coupling_size_MHz": 8.85, "highest_NQR_line_MHz": 1.35}, "Sr2": {"Vzz_1e21_V_per_m2": 2.87, "asymmetry": 0.79, "Vzz_axis": "at 59° to its shortest bond (to Ag)", "isotope": "87Sr", "quadrupole_coupling_size_MHz": 21.2, "highest_NQR_line_MHz": 3.35}, "Ag1": {"Vzz_1e21_V_per_m2": 5.16, "asymmetry": 0.73}, "Ag2": {"Vzz_1e21_V_per_m2": 5.0, "asymmetry": 0.81}}}, "structure": {"cell": {"a": 16.676, "b": 4.767, "c": 6.362}, "sites": [["Sr", "4c", 0.0348, 0.25, 0.245], ["Sr", "4c", 0.285, 0.25, 0.0079], ["Ag", "4c", 0.1082, 0.25, 0.7569], ["Ag", "4c", 0.3577, 0.25, 0.4967]], "relaxed_in": "r²SCAN", "starting_structure": "a measured one from the Crystallography Open Database"}, "ground_state": {"method": "r²SCAN", "program": "dft", "energy_above_hull_meV_per_atom": 0, "magnetic_order": "none"}, "notes_on_the_results": {"notes": ["At Ag1 and Ag2, a coarser mesh of k-points may change the gradient by up to a quarter, or by 0.04 × 10²¹ V/m² where it is small.", "Where the asymmetry is near 1, Vzz's sign and axis say little."]}, "run_times": {"this_property": ["r²SCAN single point with electric field gradients, 2 runs (16 atoms): 20 s (216 k-points) and 24 s (384 k-points) on 16 vCPUs (AMD EPYC)."]}}